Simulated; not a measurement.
{"formula": "NbZnGa", "space_group": "P4/nmm", "property": "orbital make-up of the electronic states", "method": {"name": "r²SCAN, with Löwdin's projections of the states", "program": "our DFT code", "known_error": "In our tests on 61 crystals, our DFT code and VASP agreed within 0.05 eV on a centre and 1 point on a share nine times in ten, but another choice of orbitals often changes a share by 10 to 60% of itself, and typically moves a centre by 0.1 eV, or by 0.3 for an early metal's d and 0.7 for a metal's p."}, "notes": ["Our DFT code projects the states on free atoms' orbitals, made orthogonal by Löwdin's method, and our own script averages over energy, so counts and shares are approximate.", "A shell's centre is the mean energy of the middle 80% of its filled states, over all its element's atoms, and its marks are the means around their 10% and 90% points. Its count includes its share of the bonds, so a formally empty shell has one too.", "In our tests against measurement (in arXiv:1505.05245 and arXiv:2007.11150), r²SCAN put the d states of Zn and Cd 1.6 to 3.2 eV too high.", "Energies are from the Fermi level, and states are counted down to −17 eV. A shell may have gaps between its marks, so its centre is a mean and needn't be a level. Weight in a distant band can pull a mark far out, and the centre too.", "Densities of states are of both spins, and are converged to about 5%, except beside narrow peaks and in dips. Those at the Fermi level are averaged over about 0.1 eV, so beside a steep edge they take in its tail.", "The rest of the states lies in shells that aren't named, such as most elements' outer s, or in no orbital, as between the atoms. Most metals' empty p shells aren't projected on, so their neighbours' counts and shares take in part of that weight."], "structure": {"origin_choice": 2, "cell": {"a": 3.692, "c": 6.832}, "sites": [["Nb", "2c", 0.25, 0.25, 0.3574], ["Zn", "2a", 0.75, 0.25, 0], ["Ga", "2c", 0.25, 0.25, 0.7397]], "relaxed_in": "r²SCAN", "starting_structure": "a calculated one from the Alexandria database"}, "values": {"filled_shells": {"Nb 4d": {"electrons_per_atom": 4.5, "centre_eV": -2.22, "lower_mark_eV": -5.7, "upper_mark_eV": -0.6}, "Zn 3d": {"electrons_per_atom": 9.9, "centre_eV": -8.07, "lower_mark_eV": -8.7, "upper_mark_eV": -7.5}, "Ga 4s": {"electrons_per_atom": 1.2, "centre_eV": -7.52, "lower_mark_eV": -9.8, "upper_mark_eV": -3.9}, "Ga 4p": {"electrons_per_atom": 2.7, "centre_eV": -3.51, "lower_mark_eV": -7.6, "upper_mark_eV": -1.6}}, "states_at_the_fermi_level_per_eV_per_atom": 0.17, "mean_states_per_eV_per_atom_in_ranges_from_the_fermi_level": {"−1.5 to 0 eV": 0.41, "−0.3 to 0 eV": 0.19, "0 to 0.3 eV": 0.23, "0 to 1.5 eV": 0.48}, "shares_at_the_fermi_level_percent": {"Nb 4d": 80, "Ga 4p": 10, "Ga 4s": 1, "Zn 3d": 1, "the rest": 7}, "states_at_the_fermi_level_per_eV_per_atom_of_its_element": {"Nb 4d": 0.4, "Zn 3d": 0.006, "Ga 4s": 0.007, "Ga 4p": 0.05}}, "ground_state": {"method": "r²SCAN", "program": "our DFT code", "energy_above_hull_meV_per_atom": 89, "magnetic_order": "none"}, "notes_on_the_results": {"notes": ["Within 1.5 eV of the Fermi level the density of states, per eV and atom and averaged over about 0.1 eV, is highest (0.92) at the upper end of that range. Within 1.5 eV of the Fermi level it is lowest (0.16) at +0.05 eV.", "The remaining notes are on the crystal's structure and ground state.", "Another structure of this formula, one built by analogy with a form of NbZnAl, in space group Amm2, lies 74 meV per atom below the crystal."]}, "run_times": {"this_property": ["Our DFT code, r²SCAN single point with density of states (6 atoms, 500 k-points, 3,240-point k-mesh for the density of states): 44 s on 4 vCPUs (Intel Xeon)."]}}